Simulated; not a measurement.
{"what": "The passage of one Cu atom through monolayer 1T-ZrS₂ with one S vacancy in the upper face.", "series": ["Metals through monolayer 1T-ZrS₂ with one S vacancy in the upper face (the metal changes)", "Cu through openings in monolayer 1T-ZrS₂ (the opening changes)", "Cu through sheets with one chalcogen vacancy in the upper face (the sheet changes)"], "method": "Plane-wave PAW DFT in our DFT code, with a smooth cutoff about 450 eV, Gaussian smearing of 0.01 eV, a dipole correction and a search for lower electronic states at each minimum and top. Structures, and every value that names no other method, are from r²SCAN+rVV10 on Γ alone, at its own lattice constant. The values of HSE06+rVV10, rev-vdW-DF2, RPBE are single points at those structures, and not their own minima or saddles. HSE06's rVV10 has our DFT code's own fitted damping. RPBE has no dispersion. Each value under energies includes the change that r²SCAN+rVV10 gave on a Γ-centred 3×3 k-mesh. The periodic cell is neutral, with one guest, and the sheet free-standing, with no substrate, metal film or field. Energies are static, with no zero-point or thermal terms, and with collinear spin and no spin–orbit coupling.", "search": "The learned potential PET-MAD-S 1.6 proposed the structures: it dropped the atom on up to ten spots of each face (or of one, where they're alike) and put it at 16 random places in the sheet, all within 2.7 Å of the defect's middle, and relaxed 15 ways through, of which 1 had its minima relaxed in DFT. The minima and tops given here were then relaxed in r²SCAN+rVV10, with every atom free and the cell fixed, the tops by a climbing elastic band. The atom was also dropped into the widest channel in r²SCAN+rVV10 itself. The path is the lowest over all those hops, which may be joined through copies by symmetry. Hops that looked far lower than the highest weren't climbed. No path was tried on which the atom stays behind in place of one of the sheet's, so a lower route may exist. The landings and the path were chosen on the coarser k-mesh. In choosing the deepest minimum, one more within 0.15 eV of the lowest was also compared on the finer one.", "lab_check": "The barriers are unchecked, as we found no measured one for a metal's passage through a known opening. Against related measurements, mostly on supported sheets or bulk crystals, r²SCAN+rVV10 missed two of our marks. Taking a top under the free atom's energy plus 0.3 eV as passable, it gave 4 of 5 reported outcomes (3 of them inferred with DFT's help), but not the only one that was blocked, Au at bilayer silica. For K on graphene it gave a binding 46% (0.46 eV) stronger, and a height just over 7% lower, than those on graphite, against marks of 25% and 7%. It met our marks on 6 bond lengths in graphene's holes (1.2% off on average; 4 are EXAFS fits of N-doped carbon powders) and on adatoms' sites and magnetism (5 of 6 right, but not Co's site).", "known_errors": "The search can miss a lower path or minimum. A second one, with other random starts and twice the effort, moved 5 of 58 random cases' barriers by over 0.1 eV: one down by 0.4 eV (53%), and four up by 8 to 14%. Another learned potential led DFT to a barrier over 0.1 eV lower in 2 of 27 (by 4 to 5%), and to such a deeper minimum in 1 of 28 (by 7% of its binding). Cells about twice as large moved 10 barriers by 0.05 eV on average (1.5% of their mean, but 45% of the smallest), and their binding energies by up to 7%, though the cases that depend most on the k-mesh weren't among them. In 4 cases VASP, on the same structures, differed by up to 0.02 eV in the barrier (at most 8%) and up to 0.13 eV in the binding energy (29% of that one).", "definitions": "A minimum counts if the guest has pulled none of the sheet's atoms from its place and lies within 3.5 Å of the defect's axis, or else only where no other was found. A landing is the lowest such one that an atom dropped from that side relaxed into, which can lie within the sheet, or at which the proposed paths stopped at over 1.9 Å from the middle on that side, if the way from there has the same top. A barrier is the path's top over that landing, so it leaves out the energy to get away again afterwards. The binding energy is the free atom's and the empty sheet's, less that of the deepest minimum that counts, which needn't lie on the path. A height is over the sheet's middle plane, as that lies about the atom. The solid metal is fcc Cu.", "empty_sheet": {"cell": "Zr16S31", "unstrained_lattice_constant_A": 3.678, "faces_are_alike": false, "widest_straight_channel_radius_to_the_nuclei_A": 2.06, "cell_moment_muB": {"r²SCAN+rVV10": 0.0, "HSE06+rVV10": 0.0, "rev-vdW-DF2": 0.0, "RPBE": 0.0}, "highest_filled_and_lowest_empty_level_from_the_upper_vacuum_eV": {"r²SCAN+rVV10": [-5.3, -5.15], "HSE06+rVV10": [-5.33, -5.0]}, "about": "This is the lowest form that was found from starts near the plain cut. One whose atoms have hopped to other sites could be lower.", "largest_move_as_the_opening_relaxed_A": 0.44}, "free_atom_moment_muB": {"r²SCAN+rVV10": 1.0, "HSE06+rVV10": 1.0, "rev-vdW-DF2": 1.0, "RPBE": 1.0}, "energies": {"barrier_from_above_eV": {"r²SCAN+rVV10": 1.37, "HSE06+rVV10": 1.5, "rev-vdW-DF2": 1.34, "RPBE": 1.55}, "barrier_from_below_eV": {"r²SCAN+rVV10": 1.2, "HSE06+rVV10": 1.08, "rev-vdW-DF2": 1.1, "RPBE": 1.41}, "binding_energy_eV": {"r²SCAN+rVV10": 3.31, "HSE06+rVV10": 2.97, "rev-vdW-DF2": 2.97, "RPBE": 2.35}, "top_over_the_free_atom_eV": {"r²SCAN+rVV10": -1.94, "HSE06+rVV10": -1.47, "rev-vdW-DF2": -1.63, "RPBE": -0.8}, "deepest_minimum_over_the_solid_metal_eV": {"r²SCAN+rVV10": 0.83}, "top_over_the_solid_metal_eV": {"r²SCAN+rVV10": 2.2}, "deepest_minimum_over_an_adatom_on_the_perfect_sheet_eV": {"r²SCAN+rVV10": -0.06, "HSE06+rVV10": -0.27, "rev-vdW-DF2": -0.11, "RPBE": -0.02}, "top_over_an_adatom_on_the_perfect_sheet_eV": {"r²SCAN+rVV10": 1.31, "HSE06+rVV10": 1.23, "rev-vdW-DF2": 1.22, "RPBE": 1.53}}, "agreement": {"barrier_from_above": "The 4 functionals span 0.21 eV (15% of r²SCAN+rVV10's value), and agree on the sign.", "binding_energy": "The 4 functionals span 0.96 eV (29% of r²SCAN+rVV10's value), and agree on the sign.", "top_over_the_free_atom": "The 4 functionals span 1.14 eV (59% of r²SCAN+rVV10's value), and agree on the sign."}, "rates": {"about": "log₁₀ of the passages a second of an atom at the upper landing, by Arrhenius's law with an assumed, and not calculated, attempt frequency of 10¹³ per second. It leaves out getting away on the far side, and the atom's leaving by easier ways.", "at_100_C": {"r²SCAN+rVV10": -5.5, "HSE06+rVV10": -7.3, "rev-vdW-DF2": -5.1, "RPBE": -7.9, "spread_in_decades": 2.8}, "at_400_C": {"r²SCAN+rVV10": 2.7, "HSE06+rVV10": 1.8, "rev-vdW-DF2": 3.0, "RPBE": 1.4, "spread_in_decades": 1.6}}, "landing_from_above": {"height_A": 1.56, "nearest_neighbours_A": {"Zr": [2.79, 2.8, 2.81]}, "guest_hirshfeld_moment_muB": 0.01, "guest_bader_charge_e": -0.36, "largest_move_of_a_sheet_atom_A": 0.21, "cell_moment_muB": {"r²SCAN+rVV10": 1.0, "HSE06+rVV10": 1.0, "rev-vdW-DF2": 1.0, "RPBE": 1.0}, "about_the_moments": "On the finer k-mesh r²SCAN+rVV10 gives the cell 0.77 μB, so these moments, and the splitting of any levels, come partly from the coarser one.", "highest_filled_and_lowest_empty_level_from_the_upper_vacuum_eV": {"r²SCAN+rVV10": [-5.2, -5.09], "HSE06+rVV10": [-5.23, -4.94]}}, "landing_from_below": {"height_A": -1.63, "nearest_neighbours_A": {"S": [2.17, 2.18, 2.18], "Zr": [2.88, 2.88, 2.89]}, "guest_hirshfeld_moment_muB": 0.01, "guest_bader_charge_e": 0.39, "largest_move_of_a_sheet_atom_A": 0.15, "cell_moment_muB": {"r²SCAN+rVV10": 1.0, "HSE06+rVV10": 1.0, "rev-vdW-DF2": 1.0, "RPBE": 1.0}, "about_the_moments": "On the finer k-mesh r²SCAN+rVV10 gives the cell 1.22 μB, so these moments, and the splitting of any levels, come partly from the coarser one.", "highest_filled_and_lowest_empty_level_from_the_upper_vacuum_eV": {"r²SCAN+rVV10": [-5.28, -5.19], "HSE06+rVV10": [-5.32, -5.04]}}, "top_of_the_path": {"height_A": 0.17, "nearest_neighbours_A": {"Zr": [2.52, 2.52, 2.52], "S": [2.56, 2.56, 2.56]}, "guest_hirshfeld_moment_muB": 0.0, "guest_bader_charge_e": -0.22, "largest_move_of_a_sheet_atom_A": 0.1, "cell_moment_muB": {"r²SCAN+rVV10": 1.0, "HSE06+rVV10": 1.0, "rev-vdW-DF2": 1.0, "RPBE": 1.0}, "about_the_moments": "On the finer k-mesh r²SCAN+rVV10 gives the cell 0.78 μB, so these moments, and the splitting of any levels, come partly from the coarser one.", "highest_filled_and_lowest_empty_level_from_the_upper_vacuum_eV": {"r²SCAN+rVV10": [-5.42, -5.28], "HSE06+rVV10": [-5.46, -5.14]}, "energy_of_bending_the_sheet_alone_eV": 0.16}, "path": {"about": "From above to below, in r²SCAN+rVV10, without the finer mesh. Energies count from the landing from above, and the images' include the smearing's entropy.", "steps": [{"minimum_eV": 0.0, "height_A": 1.56, "nearest_neighbours_A": {"Zr": [2.79, 2.8, 2.81]}}, {"hop": "climbed", "top_eV": 1.25, "images_height_A": [1.56, 0.94, 0.17, -0.58, -1.2, -1.63], "images_eV": [0.0, 0.6, 1.25, 0.8, 0.23, 0.04], "images_cell_moment_muB": [1.0, 1.0, 1.0, 1.0, 1.0, 1.0]}, {"minimum_eV": 0.04, "height_A": -1.63, "nearest_neighbours_A": {"S": [2.17, 2.18, 2.18], "Zr": [2.88, 2.88, 2.89]}}], "crosses_this_far_from_the_axis_A": 0.0}, "structures": {"about": "Cartesian positions in Å, from r²SCAN+rVV10, of the guest and of 24 of the sheet's atoms about its way.", "cell": [[14.714, 0.0, 0.0], [-7.357, 12.742, 0.0], [0.0, 0.0, 17.0]], "empty": ["Zr -2.12 1.22 -0.30", "S -1.79 -1.03 -1.42", "S -1.84 3.08 1.37", "S -3.85 2.22 -1.59", "Zr 0.00 -2.44 -0.30", "S 1.75 -3.13 1.37", "S 0.00 -4.44 -1.59", "Zr 2.12 1.22 -0.30", "S 3.59 0.05 1.37", "S 1.79 -1.03 -1.42", "Zr 0.00 4.25 0.01", "S 1.84 3.08 1.37", "S 0.00 2.06 -1.42", "S -1.85 5.32 -1.41", "Zr 3.68 -2.12 0.01", "S 3.68 -4.26 -1.41", "S 5.53 -1.05 -1.41", "S 3.85 2.22 -1.59", "S 1.85 5.32 -1.41", "S -3.59 0.05 1.37", "S -5.53 -1.05 -1.41", "Zr -3.68 -2.12 0.01", "S -1.75 -3.13 1.37", "S -3.68 -4.26 -1.41"], "landing_from_above": ["Cu 0.00 0.01 1.41", "Zr -1.93 1.12 -0.29", "S -1.87 -1.08 -1.57", "S -1.79 3.06 1.37", "S -3.80 2.19 -1.50", "Zr 0.00 -2.23 -0.28", "S 1.76 -3.08 1.38", "S 0.00 -4.38 -1.50", "Zr 1.93 1.12 -0.29", "S 3.54 0.02 1.38", "S 1.87 -1.08 -1.57", "Zr 0.00 4.25 -0.04", "S 1.79 3.06 1.37", "S 0.00 2.16 -1.57", "S -1.88 5.31 -1.41", "Zr 3.68 -2.13 -0.04", "S 3.66 -4.28 -1.41", "S 5.54 -1.03 -1.41", "S 3.80 2.19 -1.50", "S 1.88 5.31 -1.41", "S -3.54 0.02 1.38", "S -5.54 -1.03 -1.41", "Zr -3.68 -2.13 -0.04", "S -1.76 -3.08 1.38", "S -3.66 -4.28 -1.41"], "landing_from_below": ["Cu 0.00 0.00 -1.77", "Zr -2.14 1.25 -0.29", "S -1.87 -1.08 -1.53", "S -1.82 3.07 1.38", "S -3.86 2.22 -1.59", "Zr 0.01 -2.48 -0.29", "S 1.75 -3.12 1.38", "S 0.00 -4.45 -1.59", "Zr 2.14 1.24 -0.30", "S 3.57 0.05 1.37", "S 1.87 -1.08 -1.53", "Zr 0.00 4.31 0.05", "S 1.83 3.07 1.37", "S 0.00 2.16 -1.53", "S -1.85 5.32 -1.41", "Zr 3.73 -2.16 0.05", "S 3.68 -4.26 -1.40", "S 5.53 -1.06 -1.41", "S 3.85 2.22 -1.59", "S 1.85 5.31 -1.41", "S -3.57 0.05 1.36", "S -5.53 -1.06 -1.40", "Zr -3.73 -2.15 0.05", "S -1.75 -3.12 1.37", "S -3.68 -4.26 -1.40"], "top_of_the_path": ["Cu 0.00 0.00 0.06", "Zr -2.16 1.25 -0.29", "S -1.80 -1.04 -1.44", "S -1.84 3.11 1.38", "S -3.93 2.27 -1.56", "Zr 0.00 -2.50 -0.29", "S 1.77 -3.15 1.38", "S 0.00 -4.54 -1.56", "Zr 2.16 1.25 -0.29", "S 3.61 0.04 1.38", "S 1.80 -1.04 -1.44", "Zr 0.00 4.27 0.00", "S 1.84 3.11 1.38", "S 0.00 2.07 -1.44", "S -1.86 5.30 -1.42", "Zr 3.69 -2.13 0.00", "S 3.66 -4.26 -1.42", "S 5.52 -1.04 -1.42", "S 3.93 2.27 -1.56", "S 1.86 5.30 -1.42", "S -3.61 0.04 1.38", "S -5.52 -1.04 -1.42", "Zr -3.69 -2.13 0.00", "S -1.77 -3.15 1.38", "S -3.66 -4.26 -1.42"]}, "run_times": ["relaxation with r²SCAN+rVV10 in our DFT code (3 atoms): 7 s on 8 vCPUs (AMD EPYC).", "starting structures, relaxed by the learned potential PET-MAD-S 1.6 (47 atoms): 32 s on 4 vCPUs (AMD EPYC).", "r²SCAN+rVV10 relaxations in our DFT code, with searches for lower electronic states, 24 runs (47 to 48 atoms): 45 to 169 s each on 16 vCPUs (AMD EPYC).", "a search for resting places and paths, by the learned potential PET-MAD-S 1.6 (48 atoms): 379 s on 8 vCPUs (AMD EPYC).", "r²SCAN+rVV10 climbing elastic band in our DFT code, with a search for lower electronic states at its top (48 atoms): 311 s on 16 vCPUs (AMD EPYC).", "single points in our DFT code, with searches for lower electronic states, by r²SCAN+rVV10, rev-vdW-DF2, RPBE, 6 runs (1 to 48 atoms): 31 to 523 s each on 16 vCPUs (AMD EPYC).", "HSE06+rVV10 single point in our DFT code, started from r²SCAN+rVV10's, with searches for lower electronic states, 5 runs (1 to 48 atoms): 22 to 71 s each on one H200.", "single points in our DFT code, with searches for lower electronic states, by r²SCAN+rVV10 (47 atoms): 47 s on 16 vCPUs (AMD EPYC).", "r²SCAN+rVV10 relaxation of the solid metal in our DFT code (1 atoms): 8 s on 8 vCPUs (AMD EPYC)."]}